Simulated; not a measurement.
{"formula": "OsTe2", "space_group": "Pa-3", "property": "the gap and the moments in HISS, a hybrid with two range separations", "method": {"name": "a middle-range hybrid, starting from the crystal as relaxed in r²SCAN", "program": "dft", "run_in": "HISS", "in_general": "HISS has exact exchange only at middle range (Lucero et al., 2012). Spin–orbit coupling and zero-point motion are left out. Allowing for those, in our tests it usually beat HSE06 in main-group semiconductors above 1.5 eV (tetrahedral ones mostly within 0.3), copper and silver halides, and wide-gap ionic crystals, though there it stays too narrow. Narrower gaps were too wide, and transition-metal oxides' by up to 3 eV. The DFT code gives the levels and the moments, and our own scripts find the band edges among them.", "caveats": ["Spin–orbit coupling, which is left out, may narrow this gap. In our tests on 257 tellurides, pooled over methods from PBE and r²SCAN to hybrids and G₀W₀, it took 0.2 eV off the gap in the median, and up to 0.6.", "The authors of HISS fitted its three parameters partly to the band gaps of a small set of solids, and this crystal may have been among them."]}, "notes": ["The DFT code calculated the crystal as relaxed in r²SCAN, with no atom moved, in HISS, which has exact exchange only at middle range, on PBE: at most 36%, where two electrons are 0.8 Å apart, and none where they meet or are far apart."], "structure": {"cell": {"a": 6.441}, "sites": [["Os", "4a", 0, 0, 0], ["Te", "8c", 0.3729, 0.3729, 0.3729]], "relaxed_in": "r²SCAN", "starting_structure": "a measured one from the Crystallography Open Database"}, "values": {"band_gap_by_HISS_in_eV": 0.7, "excess_of_the_least_direct_gap_over_the_band_gap_by_HISS_in_eV": 0}, "notes_on_the_results": {"notes": ["Band gap (HISS): 0.70 eV, direct, at Γ. Spin–orbit coupling, which is left out, may narrow this gap. In our tests on 257 tellurides, pooled over methods from PBE and r²SCAN to hybrids and G₀W₀, it took 0.2 eV off the gap in the median, and up to 0.6.", "Band gap (r²SCAN): none, or under 0.05 eV, as the valence and conduction bands touch or nearly do. They are at most 0.03 eV apart, and the search goes no further. The density of states at the Fermi level, averaged over about 0.1 eV, is under 0.02 per eV per atom."]}, "run_times": {"this_calculation": ["HISS single point with band energies, 2 runs (12 atoms, 54 k-points): 50 s (bands at 2 k-points) and 85 s (bands at 3 k-points) on 16 vCPUs (AMD EPYC).", "HISS single point (12 atoms, 54 k-points): 40 s on 16 vCPUs (AMD EPYC).", "Together these used 47 vCPU-minutes."]}}